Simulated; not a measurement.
{"formula": "AuAsOS", "space_group": "P2_1", "property": "band gap under pressure", "method": {"name": "r²SCAN, from cells of slightly less and more volume with the shape and atoms relaxed, at 0 K", "program": "dft", "known_error": "In our tests of r²SCAN on nine mostly stiff crystals without moments, the gap's dE/d ln V was on average 1.0 eV from the measured one and its dE/dP 7 meV per GPa, though a soft crystal's error per GPa can be many times that."}, "notes": ["The slopes leave out spin–orbit coupling, which can change them.", "The remaining notes are on the crystal's structure and ground state.", "In our tests on compounds of Rh, Ir, Pd, Pt or Au with oxygen or a halogen, the gap in r²SCAN was typically 30 to 50% narrower than HSE06's, which may itself be too wide.", "With spin–orbit coupling a gap in r²SCAN is usually too narrow, so it needn't be nearer the real one than the gap without."], "caution": "Some of these results are doubtful; see the notes after them.", "structure": {"cell": {"a": 6.607, "b": 4.559, "c": 12.325, "beta": 98.16}, "sites": [["Au", "2a", 0.0544, 0, 0.1866], ["Au", "2a", 0.3406, 0.2102, -0.0003], ["As", "2a", 0.0335, 0.7502, 0.5926], ["As", "2a", 0.452, 0.3899, 0.7046], ["O", "2a", 0.0804, -0.077, 0.466], ["O", "2a", 0.2971, 0.6286, 0.6151], ["S", "2a", 0.2229, 0.2003, 0.8141], ["S", "2a", 0.3598, 0.2465, 0.1874]], "relaxed_in": "r²SCAN", "starting_structure": "a calculated one from the Open Quantum Materials Database"}, "values": {"gap_slope_with_pressure_meV_per_GPa": null, "gap_slope_with_log_volume_eV": null, "least_direct_gap_slope_with_log_volume_eV": null, "hydrostatic_bulk_modulus_GPa": null}, "ground_state": {"method": "r²SCAN", "program": "dft", "energy_above_hull_meV_per_atom": 65, "band_gap_eV": 2.29, "band_gap_with_spin_orbit_eV": 2.15, "magnetic_order": "none"}, "notes_on_the_results": {"notes": ["Under pressure the structure rearranges, with atoms moving by up to 0.74 Å, so the numbers that follow may be far off, and don't count as results. With 2% less and more volume (steps of 0.02 in ln V), and the shape and atoms relaxed, the pressure changes by +0.58 and +0.54 GPa, which is a bulk modulus of 0.9 GPa. Each 1% of volume changes a by 0.09%, b by −0.08% and c by 1.20%, and the angles too. The r²SCAN gap changes by −56 meV when squeezed and by −180 meV when stretched. Those make no single slope. The squeezed side alone gives a dE/d ln V of 2.82 eV and the stretched side −8.99, and neither counts as a result. The least direct gap changes by −19 meV when squeezed and by −181 meV when stretched. Those make no single slope. The squeezed side alone gives a dE/d ln V of 0.93 eV and the stretched side −9.07, and neither counts as a result.", "The remaining notes are on the crystal's structure and ground state.", "The crystal's relaxation moved far from the starting structure."]}, "run_times": {"this_property": ["r²SCAN relaxation in a fixed cell, 9 runs (16 atoms, 120 k-points): from 24 s (4 steps) to 2.4 min (12 steps) on 16 vCPUs (AMD EPYC), summing to 12 min.", "r²SCAN single point with band energies, 3 runs (16 atoms, 32 k-points): from 14 s (bands at 49 k-points) to 16 s (bands at 47 k-points) on 16 vCPUs (AMD EPYC), summing to 45 s.", "Together these used 3.3 vCPU-hours."]}}